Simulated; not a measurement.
{"formula": "VSe2", "space_group": "P6_3/mmc", "property": "orbital make-up of the electronic states", "method": {"name": "r²SCAN+rVV10, with Löwdin's projections of the states", "program": "our DFT code", "known_error": "In our tests on 61 crystals, our DFT code and VASP agreed within 0.05 eV on a centre and 1 point on a share nine times in ten, but another choice of orbitals often changes a share by 10 to 60% of itself, and typically moves a centre by 0.1 eV, or by 0.3 for an early metal's d and 0.7 for a metal's p."}, "notes": ["Our DFT code projects the states on free atoms' orbitals, made orthogonal by Löwdin's method, and our own script averages over energy, so counts and shares are approximate.", "A shell's centre is the mean energy of the middle 80% of its filled states, over all its element's atoms, and its marks are the means around their 10% and 90% points. Its count includes its share of the bonds, so a formally empty shell has one too.", "Energies are from the valence-band top, and states are counted down to −17 eV. A shell may have gaps between its marks, so its centre is a mean and needn't be a level. Weight in a distant band can pull a mark far out, and the centre too.", "The shares of the highest filled and the lowest empty state are means over any states that are degenerate with them. Those within 0.3 eV can differ, since a flatter band nearby can outweigh that state.", "The rest of the states lies in shells that aren't named, such as most elements' outer s, or in no orbital, as between the atoms. Most metals' empty p shells aren't projected on, so their neighbours' counts and shares take in part of that weight.", "These states are calculated without spin–orbit coupling, which would split Se 4p.", "The remaining notes are on the crystal's structure and ground state.", "Without a U, the gap in r²SCAN+rVV10 of a compound with moments on an open d shell can be several times too narrow.", "r²SCAN+rVV10 can choose the wrong magnetic order, or give one to a crystal that really has none."], "structure": {"cell": {"a": 3.338, "c": 12.753}, "sites": [["V", "2b", 0, 0, 0.25], ["Se", "4f", "1/3", "2/3", 0.1261]], "relaxed_in": "r²SCAN+rVV10", "starting_structure": "a calculated one from the Open Quantum Materials Database"}, "values": {"filled_shells": {"V 3d": {"electrons_per_atom": 3.8, "centre_eV": -2.18, "lower_mark_eV": -5.6, "upper_mark_eV": -0.7}, "Se 4p": {"electrons_per_atom": 4.4, "centre_eV": -3.04, "lower_mark_eV": -5.1, "upper_mark_eV": -1.1}}, "shares_within_0.3_eV_of_the_valence_band_top_percent": {"Se 4p": 62, "V 3d": 34, "the rest": 4}, "shares_within_0.3_eV_of_the_conduction_band_bottom_percent": {"V 3d": 83, "Se 4p": 10, "the rest": 6}, "shares_of_the_highest_filled_state_percent": {"V 3d": 63, "Se 4p": 32, "the rest": 5}, "shares_of_the_lowest_empty_state_percent": {"V 3d": 88, "Se 4p": 7, "the rest": 5}}, "ground_state": {"method": "r²SCAN+rVV10", "program": "our DFT code", "energy_above_hull_meV_per_atom": 6, "magnetic_order": "antiferromagnetic"}, "run_times": {"this_property": ["Our DFT code, r²SCAN+rVV10 single point with density of states (6 atoms, 300 k-points, 1,805-point k-mesh for the density of states, spin-polarised): 22 s on 16 vCPUs (AMD EPYC)."]}}